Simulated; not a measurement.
{"formula": "C17H14S", "space_group": "P-1", "property": "Bader charges", "method": {"name": "r²SCAN+rVV10, with Bader's analysis of the density", "program": "our DFT code", "known_error": "In our tests on over 100 crystals, our DFT code's and VASP's mean charges of an element differed by 0.01 e in the median, and by about 0.3 e at most, in perchlorates, where our DFT code's match a calculation with all the electrons."}, "notes": ["Sites are numbered by element in the order of the structure's list, and are given only where an element's atoms differ by 0.05 e or more.", "A Bader charge is not an oxidation state: in a salt it's usually smaller, and in an alloy it also counts how the atoms share the space.", "Our own script averages the atoms' charges, and gives any maximum of the density on a bond between two like atoms of a non-metal or metalloid to those atoms.", "The remaining notes are on the crystal's structure and ground state.", "In a crystal of molecules, the gap in r²SCAN+rVV10 was typically 35 to 45% narrower than by G₀W₀ in our tests."], "structure": {"cell": {"a": 8.063, "b": 8.231, "c": 10.37, "alpha": 105.56, "beta": 106.11, "gamma": 104.19}, "sites": [["C", "2i", 0.0219, 0.2324, 0.4457], ["C", "2i", 0.0542, 0.0329, 0.2452], ["C", "2i", 0.0748, 0.9263, 0.8487], ["C", "2i", 0.1036, 0.1126, 0.3931], ["C", "2i", 0.106, 0.7251, 0.6484], ["C", "2i", 0.1546, 0.8032, 0.7969], ["C", "2i", 0.1658, 0.6101, 0.9525], ["C", "2i", 0.1864, 0.4271, 0.8859], ["C", "2i", 0.2794, 0.7507, 0.9044], ["C", "2i", 0.3201, 0.5681, 0.3332], ["C", "2i", 0.3409, 0.4763, 0.8347], ["C", "2i", 0.3358, 0.7473, 0.3628], ["C", "2i", 0.3909, 0.6513, 0.8468], ["C", "2i", 0.4285, 0.2011, 0.7394], ["C", "2i", 0.4319, 0.5051, 0.2668], ["C", "2i", 0.4407, 0.3811, 0.7701], ["C", "2i", 0.4599, 0.8615, 0.3264], ["H", "2i", 0.0222, 0.6016, 0.9188], ["H", "2i", 0.06, 0.2946, 0.5611], ["H", "2i", 0.0606, 0.3326, 0.7962], ["H", "2i", 0.1152, 0.9903, 0.9641], ["H", "2i", 0.1168, 0.9389, 0.203], ["H", "2i", 0.1676, 0.63, 0.6062], ["H", "2i", 0.205, 0.0827, 0.4674], ["H", "2i", 0.2155, 0.3614, 0.9642], ["H", "2i", 0.2208, 0.6541, 0.0694], ["H", "2i", 0.2246, 0.4799, 0.3617], ["H", "2i", 0.2518, 0.7996, 0.4163], ["H", "2i", 0.3312, 0.1123, 0.7663], ["H", "2i", 0.366, 0.8727, 0.9989], ["H", "2i", 0.4695, 1.0009, 0.3512], ["S", "2i", 0.439, 0.2873, 0.2197]], "relaxed_in": "r²SCAN+rVV10", "starting_structure": "a measured one from the Crystallography Open Database"}, "values": {"mean_charges_e": {"C": -0.05, "H": 0.04, "S": 0.2}, "charges_of_unlike_sites_e": {"C1": -0.05, "C2": -0.05, "C3": -0.06, "C4": -0.04, "C5": -0.06, "C6": -0.03, "C7": 0.0, "C8": 0.03, "C9": 0.07, "C10": -0.01, "C11": 0.01, "C12": -0.05, "C13": -0.26, "C14": -0.04, "C15": -0.21, "C16": 0.0, "C17": -0.05, "H1": 0.02, "H2": 0.05, "H3": 0.01, "H4": 0.05, "H5": 0.05, "H6": 0.05, "H7": 0.06, "H8": 0.03, "H9": 0.03, "H10": 0.08, "H11": 0.04, "H12": 0.07, "H13": 0.02, "H14": 0.06}, "mean_basin_volumes_Å3": {"C": 10.5, "H": 6.6, "S": 27.3}}, "ground_state": {"method": "r²SCAN+rVV10", "program": "our DFT code", "energy_above_hull_meV_per_atom": 143, "magnetic_order": "none"}, "run_times": {"this_property": ["Our DFT code, r²SCAN+rVV10 single point with Bader charges (64 atoms, 72 k-points): 40 s on 16 vCPUs (AMD EPYC)."]}}